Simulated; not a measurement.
{"formula": "Ti2Co2In", "space_group": "Cmmm", "property": "vacancy", "of": {"defect": "In vacancy", "charge": 0}, "method": {"name": "r²SCAN supercell, relaxed in a fixed cell", "program": "dft", "known_error": "In 25 pure metals the vacancy's energy was 0.3 eV from the measured one on average and up to 1.1 eV off; no alloy or metallic compound was checked, and of magnetic compounds only two oxides, whose O vacancies were 0.3 and 0.9 eV too high."}, "notes": ["It is in an antiferromagnetic supercell of 80 atoms that repeats every 9.8 Å.", "In the compound the chemical potential of In is at most its element's, and wherever it is lower, the vacancy costs less by as much.", "The remaining notes are on the crystal's structure and ground state.", "r²SCAN puts the magnetic metals Cr, Fe and Co too low in energy beside many of their compounds, so one that has been made can seem unstable, most of all where that element is among its competing phases.", "r²SCAN can give a metal moments that are too large, or that the real one lacks, and can choose the wrong order."], "caution": "The crystal's structure or ground state is in some doubt; see the notes after the results.", "values": {"formation_energy_with_its_atom_put_in_its_element_eV": 2.24, "the_same_with_no_atom_moved_eV": 2.54, "element_as": "tetragonal In (space group I4/mmm)", "change_of_net_moment_muB": 0.3}, "structure": {"cell": {"a": 3.879, "b": 13.448, "c": 2.966}, "sites": [["Ti", "4i", 0, 0.1562, 0], ["Co", "4j", 0, 0.3098, 0.5], ["In", "2c", 0.5, 0, 0.5]], "relaxed_in": "r²SCAN", "starting_structure": "a calculated one from the Alexandria database"}, "ground_state": {"method": "r²SCAN", "program": "dft", "energy_above_hull_meV_per_atom": 118, "magnetic_order": "antiferromagnetic"}, "notes_on_the_results": {"notes": ["Relaxing moves the nearest atoms: 2 Co by 0.10 Å inwards; 2 In by 0.41 Å inwards.", "A learned potential (PET-OMat) gave DFT its first guess. It also pushed the atoms around this vacancy to look for other minima, and the lowest that it reached in that way led DFT to the same energy as another starting structure. From the undistorted crystal, DFT reached the same energy.", "The remaining notes are on the crystal's structure and ground state.", "Another structure of this formula, one built by analogy with a form of Ti₂Ni₂In, in space group P4/mbm, lies 23 meV per atom below the crystal."]}, "run_times": {"this_property": ["The learned potential PET-OMat, relaxations of a supercell with a vacancy (79 atoms, 1 defect position): 38 s on 16 vCPUs (AMD EPYC).", "r²SCAN relaxation in a fixed cell, 4 runs (16 k-points, spin-polarised): from 63 s (80 atoms, 4 steps) to 5.5 min (79 atoms, 9 steps) on 16 vCPUs, summing to 9.6 min.", "r²SCAN single point, 3 runs (spin-polarised): from 23 s (10 atoms, 1,024 k-points) to 4.2 min (79 atoms, 128 k-points) on 16 vCPUs, summing to 5.8 min.", "r²SCAN single point (10 atoms, 128 k-points, spin-polarised): 13 s on 4 vCPUs (AMD EPYC).", "Together these used 4.3 vCPU-hours.", "Its runs, timed or not, include those on the perfect crystal, but not any shared ones behind its element's energy."]}}